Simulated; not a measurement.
{"formula": "Tb3Os", "space_group": "Pnma", "property": "Bader charges", "method": {"name": "r²SCAN, with Bader's analysis of the density", "program": "our DFT code", "known_error": "In our tests on ten compounds of lanthanides with 4f in the core, our DFT code's charge on the lanthanide was 0.03 to 0.08 e higher than VASP's, and no other element's differed by more."}, "notes": ["Sites are numbered by element in the order of the structure's list, and are given only where an element's atoms differ by 0.05 e or more.", "A Bader charge is not an oxidation state: in a salt it's usually smaller, and in an alloy it also counts how the atoms share the space.", "Our own script averages the atoms' charges, and gives any maximum of the density on a bond between two like atoms of a non-metal or metalloid to those atoms.", "Electrons between the atoms, as in an electride, count as an atom's unless the density has a maximum there.", "The values leave out spin–orbit coupling.", "The remaining notes are on the crystal's structure and ground state.", "Tb is calculated as trivalent, with its 4f electrons held in the core, so their moment and levels are left out. Its PAW file is pslibrary's, regenerated with an added f projector that was set by agreement with VASP.", "The ground state's values with spin–orbit coupling are our DFT code's without it, plus the changes that VASP finds in r²SCAN, since our DFT code can't add it with our PAW files that hold 4f electrons in the core."], "values": {"mean_charges_e": {"Tb": 0.93, "Os": -2.78}, "charges_of_unlike_sites_e": {"Tb1": 0.87, "Tb2": 0.96}, "mean_basin_volumes_Å3": {"Tb": 23.4, "Os": 36.3}}, "structure": {"cell": {"a": 7.369, "b": 9.093, "c": 6.367}, "sites": [["Tb", "4c", 0.043, 0.25, 0.1301], ["Tb", "8d", 0.1738, 0.0641, 0.67], ["Os", "4c", 0.3851, 0.25, 0.9635]], "relaxed_in": "r²SCAN", "starting_structure": "a calculated one from the Materials Project"}, "ground_state": {"method": "r²SCAN", "program": "our DFT code", "energy_above_hull_meV_per_atom": 0, "magnetic_order_without_4f_moments": "none"}, "run_times": {"this_property": ["Our DFT code, r²SCAN single point with Bader charges (16 atoms, 200 k-points): 24 s on 16 vCPUs (AMD EPYC)."]}}